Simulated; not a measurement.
{"formula": "BaScPuO6", "space_group": "P-31c", "property": "orbital make-up of the electronic states", "method": {"name": "r²SCAN+U (U = 1 eV on Pu), with Löwdin's projections of the states", "program": "dft", "known_error": "We haven't tested it with a U on an f shell, and without a U another choice of orbitals often changes a share by 10 to 60% of itself, and typically moves a centre by 0.1 eV, or by 0.3 for an early metal's d and 0.7 for a metal's p."}, "notes": ["The DFT code projects the states on free atoms' orbitals, made orthogonal by Löwdin's method, and our own script averages over energy, so counts and shares are approximate.", "A shell's centre is the mean energy of the middle 80% of its filled states, over all its element's atoms, and its marks are the means around their 10% and 90% points. Its count includes its share of the bonds, so a formally empty shell has one too.", "What a shell has below the lowest energy that is counted, as in the 2s bands of N, O and F, is left out, so its count can be short.", "Energies are from the valence-band top, and states are counted down to −12 eV, or −17 for Ba 5p. A shell may have gaps between its marks, so its centre is a mean and needn't be a level. Weight in a distant band can pull a mark far out, and the centre too.", "The U lowers the filled states of the shell that it acts on and raises the empty ones, so these figures depend on its size.", "In reality the 5f states of Pu are much changed by spin–orbit coupling and by correlation, which are left out, so their figures are only a rough guide.", "The shares of the highest filled and the lowest empty state are means over any states that are degenerate with them. Those within 0.3 eV can differ, since a flatter band nearby can outweigh that state.", "The rest of the states lies in shells that aren't named, such as most elements' outer s, or in no orbital, as between the atoms. Most metals' empty p shells aren't projected on, so their neighbours' counts and shares take in part of that weight.", "The empty d shell of Ba is projected on for the shares, and not for the counts.", "The d shells of Ba, Sc and Pu are wide enough to take in part of the neighbours' states, so their weight in the filled states can be too high.", "These states are calculated without spin–orbit coupling, which would split Ba 5p.", "The remaining notes are on the crystal's structure and ground state.", "With spin–orbit coupling a gap in r²SCAN+U is usually too narrow, so it needn't be nearer the real one than the gap without.", "r²SCAN+U can choose the wrong magnetic order, or give one to a crystal that really has none."], "caution": "The crystal's structure or ground state is in some doubt; see the notes after the results.", "structure": {"cell": {"a": 5.538, "c": 11.261}, "sites": [["Ba", "2b", 0, 0, 0], ["Sc", "2c", "1/3", "2/3", 0.25], ["Pu", "2d", "2/3", "1/3", 0.25], ["O", "12i", 0.015, 0.3843, 0.6526]], "relaxed_in": "r²SCAN+U (U = 1 eV on Pu)", "starting_structure": "a calculated one from the Alexandria database"}, "values": {"filled_shells": {"Ba 5p": {"electrons_per_atom": 5.9, "centre_eV": -10.16, "lower_mark_eV": -10.2, "upper_mark_eV": -9.4}, "Sc 3d": {"electrons_per_atom": 1.2, "centre_eV": -2.25, "lower_mark_eV": -3.5, "upper_mark_eV": -0.8}, "Pu 6d": {"electrons_per_atom": 1.6, "centre_eV": -3.24, "lower_mark_eV": -3.6, "upper_mark_eV": -2.2}, "Pu 5f": {"electrons_per_atom": 4.7, "centre_eV": -1.84, "lower_mark_eV": -2.9, "upper_mark_eV": -0.6}, "O 2p": {"electrons_per_atom": 4.7, "centre_eV": -2.0, "lower_mark_eV": -3.4, "upper_mark_eV": -0.5}}, "shares_within_0.3_eV_of_the_valence_band_top_percent": {"O 2p": 82, "Pu 5f": 9, "Ba 5d": 1, "Sc 3d": 1, "the rest": 7}, "shares_within_0.3_eV_of_the_conduction_band_bottom_percent": {"Pu 5f": 77, "O 2p": 18, "Sc 3d": 2, "Ba 5d": 1, "the rest": 2}, "shares_of_the_highest_filled_state_percent": {"O 2p": 85, "Pu 5f": 11, "the rest": 5}, "shares_of_the_lowest_empty_state_percent": {"Pu 5f": 79, "O 2p": 14, "Sc 3d": 2, "Ba 5d": 2, "the rest": 2}, "other_spins_edge_below_the_valence_band_top_eV": 0.07, "other_spins_edge_above_the_conduction_band_bottom_eV": 0.22, "top_and_bottom_have_opposite_spins": false}, "ground_state": {"method": "r²SCAN+U", "program": "dft", "energy_above_hull_meV_per_atom": 76, "magnetic_order": "ferromagnetic", "kind_of_order_is_decided_in_this_method": false}, "notes_on_the_results": {"notes": ["The highest energy at which Ba 5p holds most of the states is −10.01 eV, and the next band begins 6.25 eV above that.", "The remaining notes are on the crystal's structure and ground state.", "The ground state's moments on plutonium are the spins alone, without the orbital moments that spin–orbit coupling brings. The real moments on plutonium, and their order, may be quite different, or they may vanish.", "The magnetic order is undecided, since the lowest states are too close to rank with confidence.", "The gap depends on the order: in r²SCAN+U and on the same k-points, another state, with opposed spins and no net moment, has a gap that is 0.06 eV wider.", "The electrons with a U may settle in several states, and this is the lowest that a search found in this cell."]}, "run_times": {"this_property": ["r²SCAN+U single point with density of states, 2 runs (18 atoms, 108 k-points, 720-point k-mesh for the density of states, spin-polarised): 55 to 64 s each on 16 vCPUs (Intel Xeon).", "Of these, the runs added for the analysis of the shells (methods run: r²SCAN+U) used 17 vCPU-minutes.", "Of these, the runs added for the analysis of the band edges (methods run: r²SCAN+U) used 15 vCPU-minutes.", "A calculation may also rest on runs that weren't added for it."]}}